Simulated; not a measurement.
{"formula": "RhIr8", "space_group": "I4/mmm", "property": "electric field gradients and quadrupole couplings", "method": {"name": "r²SCAN", "program": "dft", "known_error": "These runs use's own PAW data, which differ from the ground state's."}, "notes": ["The gradients are for atoms at rest. Vzz is the tensor's principal value of largest size. A coupling is the size of eQVzz/h, for the isotope's tabulated quadrupole moment Q (Stone, IAEA, INDC(NDS)-0833, 2021). A site's number counts its element's sites in the structure's order.", "Spin–orbit coupling is left out, which can move the gradients at and beside Ir. In our tests it moved some heavy elements' by next to nothing, and Bi's in Bi₂Se₃ by over half."], "caution": "Some of these results are doubtful; see the notes after them.", "structure": {"cell": {"a": 8.144, "c": 3.839}, "sites": [["Rh", "2a", 0, 0, 0], ["Ir", "8h", 0.3324, 0.3324, 0], ["Ir", "8i", 0.3339, 0, 0]], "relaxed_in": "r²SCAN", "starting_structure": "a calculated one from the Alexandria database"}, "values": {"sites": {"Rh": {"Vzz_1e21_V_per_m2": -0.47, "asymmetry": 0.0}, "Ir1": {"Vzz_1e21_V_per_m2": 0.98, "asymmetry": 0.99, "isotope": "191Ir", "quadrupole_coupling_size_MHz": 19.4, "highest_NQR_line_MHz": 11.2}, "Ir2": {"Vzz_1e21_V_per_m2": 1.34, "asymmetry": 0.01, "Vzz_axis": "at right angles to c (along its bonds to Ir and Rh)", "isotope": "191Ir", "quadrupole_coupling_size_MHz": 26.5, "highest_NQR_line_MHz": 13.3}}}, "ground_state": {"method": "r²SCAN", "program": "dft", "energy_above_hull_meV_per_atom": 0, "magnetic_order": "none"}, "notes_on_the_results": {"notes": ["At Ir1, a coarser mesh of k-points changes the gradient by 10%.", "At Ir2, a coarser mesh of k-points changes the gradient by 6%.", "By Löwdin's projections in the DFT code, Ir1's d orbitals hold 7.85 electrons, and dxy + dx²−y² − (dxz + dyz)/2 − dz² is 0.00, with z along the axis of Vzz; Ir2's d orbitals hold 7.85 electrons, and dxy + dx²−y² − (dxz + dyz)/2 − dz² is 0.00, with z along the axis of Vzz. These counts move charge from anions to cations, so they compare only between sites with like neighbours, and to about 0.03 electron. A positive imbalance makes Vzz more positive, but uneven p orbitals, which aren't counted, often outweigh it.", "The gradient at Ir1 and Ir2 is less sure than the known error says.", "At Rh, a coarser mesh of k-points may change the gradient by up to a quarter, or by 0.04 × 10²¹ V/m² where it is small.", "Where the asymmetry is near 1, Vzz's sign and axis say little."]}, "run_times": {"this_property": ["r²SCAN single point with electric field gradients (9 atoms, 3,000 k-points): 2.0 min on 4 vCPUs (Intel Xeon).", "r²SCAN single point with electric field gradients on a coarser k-mesh as a check (9 atoms, 1,536 k-points): 32 s on 4 vCPUs (Intel Xeon).", "r²SCAN single point (9 atoms, 648 k-points): 25 s on 4 vCPUs (AMD EPYC).", "Together these used 12 vCPU-minutes."]}}